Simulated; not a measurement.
{"formula": "VW2MnB4", "space_group": "Pmm2", "property": "magnetic moments under pressure", "method": {"name": "r²SCAN, from cells of slightly less and more volume with the shape and atoms relaxed, at 0 K", "program": "dft", "known_error": "In our tests of r²SCAN on three strongly magnetic metals, the net moment's fall with pressure was within 12% of the measured one in two of them, but three times too small in YFe₂, and in 29 crystals whose d ln m/d ln V was 1 or more, another meta-GGA found no magnetic order in half, and typically differed by a factor of two in the rest."}, "notes": ["The values leave out spin–orbit coupling.", "The remaining notes are on the crystal's structure and ground state.", "r²SCAN can give a metal moments that are too large, or that the real one lacks, and can choose the wrong order."], "structure": {"cell": {"a": 3.025, "b": 3.112, "c": 8.174}, "sites": [["V", "1a", 0, 0, 0], ["W", "1b", 0, 0.5, 0.4871], ["W", "1d", 0.5, 0.5, 0.7913], ["Mn", "1c", 0.5, 0, 0.2735], ["B", "1a", 0, 0, 0.7023], ["B", "1b", 0, 0.5, 0.2031], ["B", "1c", 0.5, 0, 0.5721], ["B", "1d", 0.5, 0.5, 0.0794]], "relaxed_in": "r²SCAN", "starting_structure": "a calculated one, made by putting other elements into a structure from the Materials Project or the Crystallography Open Database and relaxing it with the learned potential PET-OMat"}, "values": {"log_moment_slope_with_log_volume": 1.6, "hydrostatic_bulk_modulus_GPa": 300}, "ground_state": {"method": "r²SCAN", "program": "dft", "energy_above_hull_meV_per_atom": 18, "magnetic_order": "ferromagnetic"}, "notes_on_the_results": {"notes": ["With 2% less and more volume (steps of 0.02 in ln V), and the shape and atoms relaxed, in the same magnetic order, the pressure changes by +6.26 and −5.73 GPa, which is a bulk modulus of 300 GPa. Each 1% of volume changes a by 0.32%, b by 0.37% and c by 0.31%.", "The integral of the spin density's size, which is 0.42 μB per atom, changes by −3.16% when squeezed and by +3.23% when stretched, so d ln m/d ln V is 1.60. The net moment changes by −0.048 and +0.047 μB per formula unit."]}, "run_times": {"this_property": ["r²SCAN relaxation in a fixed cell, 6 runs (8 atoms, 1,170 k-points, spin-polarised): from 21 s (2 steps) to 30 s (4 steps) on 16 vCPUs (AMD EPYC), summing to 2.6 min."]}}